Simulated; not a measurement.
{"formula": "Y5FeAg2", "space_group": "Pbam", "property": "plasma frequency and Fermi velocity", "method": {"name": "r²SCAN", "program": "The DFT code and BoltzTraP2 26.3.1", "known_error": "In our tests on 28 metals, its plasma frequencies missed the measured ones by 13% in the median and were mostly too high, most of all in the magnets Fe and FeSn, at 1.7 and 2.6 times the measured."}, "notes": ["BoltzTraP2 interpolated the bands from 2730 irreducible k-points. The sums over the Fermi surface are at 300 K, without spin–orbit coupling. The plasma frequency is Drude's, unscreened. All electrons are taken to have one mean free path λ, which isn't calculated. Correlations that make electrons heavier are left out.", "These are the figures of the magnetic order that is given, and can change much with that order.", "The remaining notes are on the crystal's structure and ground state.", "r²SCAN puts the magnetic metals Cr, Fe and Co too low in energy beside many of their compounds, so one that has been made can seem unstable, most of all where that element is among its competing phases.", "r²SCAN can give a metal moments that are too large, or that the real one lacks, and can choose the wrong order."], "structure": {"cell": {"a": 6.899, "b": 11.814, "c": 5.009}, "sites": [["Y", "2a", 0, 0, 0], ["Y", "4g", 0.1397, 0.2944, 0], ["Y", "4h", 0.1766, 0.5927, 0.5], ["Fe", "2c", 0, 0.5, 0], ["Ag", "4h", 0.1001, 0.8522, 0.5]], "relaxed_in": "r²SCAN", "starting_structure": "a guess, made by putting other elements into a known structure and scaling its cell"}, "values": {"plasma_frequency_eV": 2.05, "rms_fermi_velocity_1e5_m_per_s": 2.23, "resistivity_times_mean_free_path_1e-16_ohm_m2": 28.2, "lowest_plasma_frequency_eV": 1.49, "highest_plasma_frequency_eV": 2.55, "resistivity_times_mean_free_path_along_best_axis_1e-16_ohm_m2": 19.3, "resistivity_times_mean_free_path_along_worst_axis_1e-16_ohm_m2": 49.6}, "ground_state": {"method": "r²SCAN", "program": "dft", "energy_above_hull_meV_per_atom": 101, "magnetic_order": "antiferromagnetic"}, "notes_on_the_results": {"notes": ["The plasma frequency is 2.55 eV along c, 1.98 along b and 1.49 along a, with a root mean square of 2.05. On their own k-mesh, these sums have 0.82 states per eV and atom at the Fermi level.", "The resistivity times λ is 19.3 × 10⁻¹⁶ Ω m² along c, 29.0 along b and 49.6 along a, with a harmonic mean of 28.2."]}, "run_times": {"this_property": ["r²SCAN single point with band energies, 14 runs (16 atoms, 210 k-points, spin-polarised): from 96 s (bands at 320 k-points) to 3.0 min (bands at 546 k-points) on 16 vCPUs (Intel Xeon), summing to 32 min.", "BoltzTraP2, band interpolation and Boltzmann transport, 5 runs (16 atoms): from 4 s (22 bands, 383 irreducible k-points) to 36 s (22 bands, 2,730 irreducible k-points) on 4 vCPUs, summing to 58 s.", "Together these used 8.5 vCPU-hours."]}}